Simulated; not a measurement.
{"defect": "a vacancy of O", "passivant": "2 H", "place": "1.1 Å into the amorphous HfO₂ from interface 1, monolayer MoS₂ under amorphous HfO₂", "stack": "amorphous HfO₂ on monolayer MoS₂", "series": ["the passivants of one O vacancy (at O160, a vacancy of O) in a stack of amorphous HfO₂ on monolayer MoS₂, by the passivant", "2 H at the O vacancy of amorphous HfO₂ in a stack of amorphous HfO₂ on monolayer MoS₂, by its depth at interface 1, monolayer MoS₂ under amorphous HfO₂", "2 H, at the vacancy that O160 leaves in a stack of amorphous HfO₂ on monolayer MoS₂, and in stacks of the same bonding, by the sheet's metal"], "model": "The clean cell has 198 atoms and is 12.7 × 11.0 Å in the plane. It repeats 6 Å of monolayer MoS₂ and 13 Å of amorphous HfO₂, with no vacuum. The periodic stack alternates unstrained monolayer MoS₂ with amorphous HfO₂, whose outermost O atoms are 11 Å apart, across van der Waals gaps. One S atom has a weak bond of 2.9 Å to an exposed Hf. The oxide's faces have 2.9 hydroxyl groups per nm². The oxide was melted and quenched alone, between flat walls, on the learned potential NEP89, and then annealed on the learned potential PET-MAD, while a restraint kept the film from polarising along the normal. This one was chosen from 8 that r²SCAN+rVV10 relaxed, by their energies, gaps, built-in fields and odd coordinations. r²SCAN+rVV10 aged it by keeping whichever of 252 local disturbances lowered it without ordering the glass further, and relaxed its atoms and its period. It is one model of many possible local structures.", "method": "Plane-wave PAW DFT in our DFT code, with waves that fade out about a cutoff of 510 eV and end at 561, the one k-point (¼, ¼, ¼) and 0.01 eV of Gaussian smearing. The meta-GGA r²SCAN and the screened hybrid HSE06 each relaxed all the atoms, at a fixed lattice. In this stack r²SCAN has rVV10 and HSE06 has D3(BJ), and the others have no dispersion. In the model that corrects for periodic images, the sheet has its bulk crystal's permittivities over one layer's spacing, and a further 0.6 Å of vacuum, with smoothed edges, parts it from the insulator on each side. That width was fitted to the far atoms' potentials in 58 charged states of such stacks with glasses, and in five with h-BN. The learned potential PET-MAD, which knows no charge, relaxed 58 starts of the bare defect and 56 with the passivant, and proposed their forms. Rough neutral single points, and then the relaxed states' orbitals, suggested which charges could be stable with the Fermi level between about -0.8 and 3.7 eV on HSE06's scale below. No charge past ±4 was tried, nor past ±2 in a cell that differs from the clean one only by an O atom or an added H. r²SCAN relaxed the likeliest forms, and any that were built by rule, with the charge +2, +1 or 0 when bare and +4, +2 or 0 with the passivant. In each charge that the bare defect or the passivated one held, it also relaxed any new form among the lowest two that another learned potential found from those forms and 32 or more distortions. For the bare and the passivated defect that search had two rounds, whose starts and forms are counted together, repeats included. The second had more and other distortions, and handed up to twice as many forms to r²SCAN. HSE06 relaxed the lowest of them, and further starts. Each charge's lowest state was then solved again with a free spin and a search for lower electronic states. A charge counts only if it stays at the defect, and its periodic images are removed by this study's own solution of Komsa and Pasquarello's model for layered dielectrics. The single points are only of the charges that HSE06 holds. So small a cell can't show a shallow level. A layer's band edges are calculated apart, in the same functional on a k-mesh, and lined up by the potential at its inner atoms. They are the bulk material's, and lack a thin layer's confinement, though a monolayer's are those of the lone sheet. A crystal's have r²SCAN's shift from spin–orbit coupling, which nothing else has, and a glass's lie in the tails of its bands. No energy has vibrations or temperature.", "known_errors": "Against 10 measured activation energies of H₂'s reaction with dangling bonds and of the H's loss, with zero-point terms, HSE06 was 0.35 eV off on average (16% of their size). That missed our marks, but beat predicting no change between like cases. The others' mean misses were: HISS 0.36 eV (17%), r²SCAN 0.39 eV (18%). At the Si and Ge of a channel, its barriers counted from H₂ in the gas were on average 0.33 eV too low (21%), and its energies to free an H atom 0.48 eV too high (18%). Some of the measured barriers count from H₂ dissolved in the oxide, which could move that first error by 0.1 eV (6%) either way. Those are all in Si, SiGe, SiC or SiO₂, and no other material's, passivant's or step's energy was checked. r²SCAN's anharmonic X–H stretches were on average 2.6% from 12 measured ones, some of them on free surfaces. That failed our check, as it did no better between like cases than predicting no change. Against 10 measured levels of dangling bonds at Si and SiC under SiO₂, HSE06 was 0.58 eV off on average (28% of the gap). That failed our check, as it did no better between like cases than predicting no change. On Si its +1/0 levels were on average 0.31 eV too low (28%), and its 0/−1 levels 0.13 eV too high (12%). On SiC those of a C adatom over a second-layer C, which may not be the measured centre, were 2.01 eV too high (62%). Against 46 measured levels of main-group defects in bulk crystals, placed in the middle of such stacks' channels, HSE06 gave a value for 43, and was 0.13 eV off on average (7% of the gap). That missed our marks, but beat predicting no change between like cases. Against 24 measured levels of transition metals placed likewise, HSE06 was 0.18 eV off on average (13% of the gap). That passed our check. Against 9 measured levels in insulators, which are less surely assigned, HSE06 gave a value for 7, and was 0.54 eV off on average (8% of the insulator's calculated gap), mostly too low. That missed our marks, but beat predicting no change between like cases. Against 36 measured valence offsets at insulators, HSE06 was 0.73 eV off on average (36% of their size), mostly too low. That missed our marks, but beat predicting no change between like cases. HSE06's isotropic hyperfine couplings were a median of 22% from 9 measured ones. That missed our marks, but beat predicting no change between like cases. A 4×4 k-mesh moved r²SCAN's formation energies of seven defects by up to 0.03 eV (about 1%) in a stack on Si that is 12 Å wide, and a Si vacancy's by 0.18 eV (about 5%) in one of 11 Å. The search for forms had one round unless the method says two, and it can miss a lower one, above all in a glass. After one round, a harder search put some charge over 0.1 eV lower in r²SCAN in 18 of 70 random defects, by 0.55 eV on average (19% of those formation energies) and up to 1.3. After two, a third round did so in 8 of 50 others, by 0.47 eV on average (23% of those formation energies) and up to 1.0. A state with fewer than two unpaired electrons had our DFT code's light search for lower electronic states, and its standard one lowered none of 180 such states. In 139 defects, VASP's r²SCAN levels on the same structures differed by 0.02 eV on average (0.8% of the first layer's HSE06 gap). In 73 cases drawn at random, a wider search from another seed found a passivated form over 0.1 eV lower in r²SCAN for 21, by up to 3.44 eV (74% of its binding energy). In 69 cases, VASP's r²SCAN binding energy on the same structures differed by 0.03 eV on average (0.5%).", "notes": ["In HSE06's charge +4 the passivant has left the vacancy's neighbours, and bonds only to O128 and O183. The vacancy has itself moved or spread, so that charge's energies and levels include a rearrangement, which the bare defect's may lack. ", "The lone interstitial: In HSE06's charge +1 it brings the new bond O119–H199.", "Where a charge has rebonded, that goes into its binding and reaction energies too.", "At a level outside the gap of monolayer MoS₂, one of the two charges would in time give its carrier to those bands. It stays at the defect here, since this thin cell's gap is wider or its own atoms hold it.", "Bare: In HSE06's charge +2 every held start rebonded, so that the defect left the site at which it was made, or spread into the glass. A level to a charge that stayed includes that rearrangement, which needn't be undone when the carrier returns.", "Bare: In HSE06's charge 0 a neighbouring S has moved into the vacant site and left its own, which makes another defect. So a level between such a charge and another joins two different defects.", "Bare: In HSE06's charge 0 the whole sheet has slid along the film, as only so small a cell allows. That is in its energy.", "Bare: No vacancy was annealed. An ionic glass can close up around an ionised one, so charge +2 may reach lower forms, which would raise its levels. In two bulk cells of amorphous IGZO, anneals gained 0.5 to 0.9 eV, though much of that may have been the glass's own ageing.", "Bare: The defect may have further levels in its own layer's wider gap, since a charge whose orbital lies in the bands of monolayer MoS₂ can't be kept on it here.", "With the passivant: In HSE06's charge +4 every held start rebonded, so that the defect left the site at which it was made, or spread into the glass. A level to a charge that stayed includes that rearrangement, which needn't be undone when the carrier returns.", "With the passivant: The defect may have further levels in its own layer's wider gap, since a charge whose orbital lies in the bands of monolayer MoS₂ can't be kept on it here.", "Bare: In HSE06's charge 0 the atoms that have moved or rebonded reach nearly or right across the cell, so that form may need its own periodic images. "], "conventions": "Edges, levels and orbitals count from each functional's own valence edge of monolayer MoS₂, where that layer comes nearest to the bare defect, though a lone interstitial inside that layer counts from the edge at its own place. A built-in field makes that edge vary with depth, which moves any energy that changes the charge. A binding energy is what it takes to remove the passivant, and a reaction energy is negative where passivation gives energy off. An energy at an edge or at mid-gap has the Fermi level there in monolayer MoS₂, and each defect in its lowest held charge. Atoms keep their numbers in the clean stack, added ones follow those, and z runs across the layers. Each near atom is at its periodic image nearest the defect, so a bond may cross the cell's edge. An IAO charge is an atom's charge in our DFT code's intrinsic atomic orbitals.", "band_edges_eV": {"HSE06": {"monolayer MoS₂": {"valence": 0.0, "conduction": 2.12}, "amorphous HfO₂": {"valence": -0.83, "conduction": 4.73}}, "HISS": {"monolayer MoS₂": {"valence": 0.0, "conduction": 2.14}, "amorphous HfO₂": {"valence": -1.26, "conduction": 5.1}}, "TASK": {"monolayer MoS₂": {"valence": 0.0, "conduction": 1.76}, "amorphous HfO₂": {"valence": -0.36, "conduction": 4.95}}, "r²SCAN": {"monolayer MoS₂": {"valence": 0.0, "conduction": 1.73}, "amorphous HfO₂": {"valence": -0.42, "conduction": 3.99}}}, "binding_energy_eV": {"against 2 free H atoms": {"with both in charge +2": {"HSE06": 4.38, "HISS": 4.21, "r²SCAN": 4.46}, "at the valence edge": {"HSE06": 8.68, "HISS": 8.78, "r²SCAN": 7.89}, "at mid-gap": {"HSE06": 6.56, "HISS": 6.64, "r²SCAN": 6.16}, "at the conduction edge": {"HSE06": 4.44, "HISS": 4.5, "r²SCAN": 4.46}}, "against 2 separate atoms of interstitial H, as found at one place 5.4 Å into the amorphous HfO₂": {"at the valence edge, where HSE06 gives that the charge +1": {"r²SCAN": -1.14}, "at mid-gap, where HSE06 gives that the charge +1": {"r²SCAN": -1.14}}}, "reaction_energy_at_mid-gap_eV": {"exchanging atoms with H₂ molecules": {"HSE06": -2.03, "HISS": -2.12, "r²SCAN": -1.49}}, "effect on the gap of monolayer MoS₂": {"bare, it has the charge +2 across the gap, as a fixed charge or an ionised donor; with the passivant, it has the charge +4 across the gap, as a fixed charge or an ionised donor, but in charge +4 the passivant has left the vacancy": ["HSE06", "HISS", "TASK"], "bare, it has the charge +2 across the gap, as a fixed charge or an ionised donor; with the passivant, it has a deep level in the gap, with a charge that has rebonded, but in charge +4 the passivant has left the vacancy": ["r²SCAN"]}, "lowest_held_charges_as_the_Fermi_level_rises_through_that_gap": {"bare": {"HSE06": ["+2"], "HISS": ["+2"], "TASK": ["+2"], "r²SCAN": ["+2"]}, "passivated": {"HSE06": ["+4"], "HISS": ["+4"], "TASK": ["+4"], "r²SCAN": ["+4", "+2"]}}, "charge_transition_levels_eV": {"bare": {"+2/0": {"HSE06": 3.26, "TASK": 2.93, "r²SCAN": 2.67}}}, "agreement_of_the_functionals": {"spread_of_the_binding_energy_at_mid-gap": "0.48 eV, or 7% of HSE06's binding energy", "all_give_the_reaction_with_the_elements_one_sign": true}, "bare_at_mid-gap_in_HSE06": [{"charge": "+2", "net_spin_moment_mu_B": 0, "atoms": [{"atom": "Hf69", "bonds_angstrom": {"O129": 1.959, "O190": 2.096, "O95": 2.114, "O124": 2.138, "O178": 2.187, "O166": 2.296}, "iao_charge": 1.61, "iao_charge_in_the_clean_stack": 1.56}, {"atom": "Hf75", "bonds_angstrom": {"O128": 1.949, "O166": 2.024, "O143": 2.033, "O95": 2.09, "O139": 2.105, "O132": 2.694}, "iao_charge": 1.52, "iao_charge_in_the_clean_stack": 1.46}, {"atom": "Hf52", "bonds_angstrom": {"O186": 2.05, "O174": 2.057, "O108": 2.079, "O168": 2.123, "O143": 2.133, "O159": 2.182}, "iao_charge": 1.58, "iao_charge_in_the_clean_stack": 1.61}, {"atom": "O95", "bonds_angstrom": {"Hf75": 2.09, "Hf69": 2.114, "Hf77": 2.18}, "bond_angles_degrees": [102.2, 107.4, 144.3], "iao_charge": -0.8, "iao_charge_in_the_clean_stack": -0.81}, {"atom": "Hf74", "bonds_angstrom": {"O99": 1.935, "O139": 1.972, "O144": 2.049, "O162": 2.068, "O98": 2.107}, "iao_charge": 1.55, "iao_charge_in_the_clean_stack": 1.54}, {"atom": "O143", "bonds_angstrom": {"Hf75": 2.033, "Hf67": 2.112, "Hf52": 2.133}, "bond_angles_degrees": [101.4, 121.4, 137.1], "iao_charge": -0.79, "iao_charge_in_the_clean_stack": -0.79}], "distances_across_the_defect_angstrom": {"Hf69–Hf75": 3.39}, "new_bonds_angstrom": {"Hf52–O143": 2.13, "Hf75–O132": 2.69}, "broken_bonds_angstrom": {"Hf52–O95": 3.86, "Hf74–O143": 3.5}, "largest_move_of_a_host_atom_angstrom": {"within 5 Å": 1.63, "beyond": 0.58}, "included_correction_for_periodic_images_eV": 0.22}], "passivated_in_HSE06": [{"charge": "+4", "net_spin_moment_mu_B": 0, "atoms": [{"atom": "H199", "bonds_angstrom": {"O128": 1.023}, "iao_charge": 0.37}, {"atom": "H200", "bonds_angstrom": {"O183": 0.969}, "iao_charge": 0.38}, {"atom": "Hf69", "bonds_angstrom": {"O129": 1.951, "O190": 2.087, "O95": 2.131, "O124": 2.148, "O178": 2.157, "O166": 2.338}, "iao_charge": 1.61, "iao_charge_in_the_clean_stack": 1.56}, {"atom": "Hf75", "bonds_angstrom": {"O143": 1.956, "O166": 1.975, "O95": 2.078, "O128": 2.081, "O139": 2.149, "O132": 2.536}, "iao_charge": 1.55, "iao_charge_in_the_clean_stack": 1.46}, {"atom": "Hf52", "bonds_angstrom": {"O186": 2.027, "O108": 2.072, "O174": 2.091, "O159": 2.138, "O143": 2.141, "O168": 2.154}, "iao_charge": 1.58, "iao_charge_in_the_clean_stack": 1.61}, {"atom": "O95", "bonds_angstrom": {"Hf75": 2.078, "Hf69": 2.131, "Hf77": 2.191}, "bond_angles_degrees": [100.1, 106.9, 146.8], "iao_charge": -0.81, "iao_charge_in_the_clean_stack": -0.81}, {"atom": "Hf74", "bonds_angstrom": {"O99": 1.986, "O139": 1.993, "O144": 2.015, "O162": 2.066, "O98": 2.09}, "iao_charge": 1.6, "iao_charge_in_the_clean_stack": 1.54}, {"atom": "O143", "bonds_angstrom": {"Hf75": 1.956, "Hf52": 2.141}, "bond_angles_degrees": [101.5, 119.8, 138.7], "iao_charge": -0.75, "iao_charge_in_the_clean_stack": -0.79}], "distances_across_the_defect_angstrom": {"Hf69–Hf75": 3.38}, "new_bonds_angstrom": {"Hf52–O143": 2.14, "Hf69–O95": 2.13, "Hf75–O132": 2.54, "Hf89–O166": 2.8, "O128–H199": 1.02, "O183–H200": 0.97}, "broken_bonds_angstrom": {"Hf52–O95": 3.86, "Hf74–O143": 3.63}, "largest_move_of_a_host_atom_angstrom": {"within 5 Å": 1.59, "beyond": 0.38}, "included_correction_for_periodic_images_eV": 0.87, "near_atoms_angstrom": {"O95": [-0.34, 0.45, 0.05], "Hf69": [0.14, -1.61, 0.31], "H200": [1.97, 0.96], "O124": [2.21, -1.07, 0.16], "Hf75": [0.71, 0.71], "Hf77": [0.37, 2.53, 0.13], "O166": [-1.97, -1.17, 1.22], "O183": [2.23, 1.57, -0.42], "O129": [0.28, -2.0, 2.22], "O139": [2.63, -0.06], "O143": [-1.83, 1.47, 2.46], "O190": [-1.05, -3.27, -0.12], "O178": [1.31, -3.33, -0.22], "O168": [0.71, 2.9, 2.04], "Hf53": [3.74, 0.29, 0.64], "S2": [-1.61, -0.74, -3.42], "O110": [3.05, 0.26, 2.47], "O128": [-3.85, 0.53, -0.66], "S10": [-0.01, 2.04, -3.41], "Hf52": [-0.09, 1.75, 3.68], "O108": [-0.85, -0.09, 4.23], "H199": [-4.28, 1.45, -0.53], "O132": [-4.3, 0.92, 2.26], "O159": [1.94, 1.92, 4.3], "Hf74": [-3.15, 4.0, 0.22], "O174": [-1.45, 3.33, 3.93], "O99": [-4.65, 2.71, 0.18], "Hf67": [-3.35, 2.4, 3.65], "O144": [-3.39, 4.15, 2.21], "O98": [-1.83, -5.49, 0.84], "O186": [-0.19, 1.87, 5.7], "O162": [-3.59, -5.3, -0.88]}}, {"charge": "+2", "net_spin_moment_mu_B": 0, "atoms": [{"atom": "H199", "bonds_angstrom": {"O95": 0.973}, "iao_charge": 0.38}, {"atom": "H200", "bonds_angstrom": {"Hf69": 2.013, "Hf75": 2.021}, "bond_angles_degrees": [106.7], "iao_charge": -0.31}, {"atom": "Hf69", "bonds_angstrom": {"O129": 1.97, "H200": 2.013, "O190": 2.063, "O178": 2.097, "O124": 2.128, "O166": 2.222}, "iao_charge": 1.5, "iao_charge_in_the_clean_stack": 1.56}, {"atom": "Hf75", "bonds_angstrom": {"O128": 1.908, "O166": 1.958, "H200": 2.021, "O143": 2.055, "O139": 2.08, "O95": 2.538}, "iao_charge": 1.42, "iao_charge_in_the_clean_stack": 1.46}], "distances_across_the_defect_angstrom": {"Hf69–Hf75": 3.24}, "new_bonds_angstrom": {"Hf52–O143": 2.56, "Hf69–H200": 2.01, "Hf75–H200": 2.02, "O95–H199": 0.97}, "largest_move_of_a_host_atom_angstrom": {"within 5 Å": 0.29, "beyond": 0.2}, "included_correction_for_periodic_images_eV": 0.24}], "hydrogen's_vibrations_in_r²SCAN": {"charge": "+4", "stretches_with_only_that_bond's_atoms_moving_per_cm": [{"bond": "O183–H200", "length_angstrom": 0.974, "with_H": {"harmonic": 3623, "anharmonic_fundamental": 3438}, "with_D": {"harmonic": 2638, "anharmonic_fundamental": 2539}}], "harmonic_modes_of_its_H_with_all_other_atoms_held_per_cm": [428, 923, 992, 1192, 2326, 3521], "their_zero_point_energy_eV": {"H": 0.582, "D": 0.411}}, "higher_forms_with_the_passivant": {"charge +4": {"r²SCAN": [{"eV_higher": 0.37, "net_spin_moment_mu_B": 0, "new_bonds_angstrom": {"Hf53–O180": 2.7, "Hf69–O95": 2.1, "Hf75–O99": 2.71, "Hf75–O132": 2.62, "Hf93–O130": 2.71, "O124–H200": 0.98, "O183–H199": 0.97}, "broken_bonds_angstrom": {"Hf52–O95": 3.85, "Hf74–O143": 3.51}}, {"eV_higher": 0.58, "net_spin_moment_mu_B": 0, "new_bonds_angstrom": {"Hf52–O107": 2.79, "Hf69–O95": 2.1, "Hf75–O99": 2.68, "Hf75–O132": 2.35, "O124–H199": 0.98, "O139–H200": 0.97}, "broken_bonds_angstrom": {"Hf52–O95": 3.81}}]}, "charge +2": {"r²SCAN": [{"eV_higher": 0.05, "net_spin_moment_mu_B": 0, "new_bonds_angstrom": {"Hf58–O159": 2.57, "Hf69–H200": 2.0, "Hf75–H200": 2.01, "Hf77–O121": 2.49, "O95–H199": 0.98}}, {"eV_higher": 0.1, "net_spin_moment_mu_B": 0, "new_bonds_angstrom": {"Hf69–H200": 2.02, "Hf75–O99": 2.38, "Hf75–O132": 2.16, "Hf77–H200": 2.45, "O95–H199": 0.99}, "broken_bonds_angstrom": {"Hf74–O143": 3.28, "Hf75–O95": 3.4}}, {"eV_higher": 0.16, "net_spin_moment_mu_B": 0, "new_bonds_angstrom": {"Hf53–H199": 2.44, "Hf75–H200": 2.04, "O124–H199": 0.98}}, {"eV_higher": 0.34, "net_spin_moment_mu_B": 0, "new_bonds_angstrom": {"Hf69–H200": 2.0, "Hf75–H200": 2.04, "O110–H199": 0.98}}, {"eV_higher": 0.58, "net_spin_moment_mu_B": 0, "new_bonds_angstrom": {"Hf75–H200": 2.08, "O166–H199": 1.03}}, {"eV_higher": 0.9, "net_spin_moment_mu_B": 0, "new_bonds_angstrom": {"S2–Hf69": 2.5, "S2–Hf75": 2.51, "S2–Hf77": 3.07, "O99–H200": 1.01, "O183–H199": 0.98}, "broken_bonds_angstrom": {"Mo1–S2": 4.32, "S2–Mo6": 4.1, "S2–Mo9": 3.98, "S30–Hf70": 3.4}}, {"eV_higher": 0.95, "net_spin_moment_mu_B": 0, "new_bonds_angstrom": {"S2–Hf69": 2.48, "S2–Hf75": 2.46, "S2–Hf77": 3.13, "O95–H200": 0.98, "O99–H199": 1.0}, "broken_bonds_angstrom": {"Mo1–S2": 4.3, "S2–Mo6": 4.08, "S2–Mo9": 3.98, "S30–Hf70": 3.34}}, {"eV_higher": 1.7, "net_spin_moment_mu_B": 0, "new_bonds_angstrom": {"S2–Hf69": 2.51, "S2–Hf75": 2.69, "S2–Hf77": 2.68, "S18–Hf70": 2.96, "Hf75–O99": 2.27, "Hf75–O132": 2.46, "O95–H199": 0.98, "O166–H200": 1.0}, "broken_bonds_angstrom": {"Mo1–S2": 4.55, "S2–Mo6": 4.87, "S2–Mo9": 4.25, "S30–Hf70": 3.66, "Hf74–O143": 3.45, "Hf75–O95": 3.44}}, {"eV_higher": 1.98, "net_spin_moment_mu_B": 0, "new_bonds_angstrom": {"S2–Hf69": 2.48, "S2–Hf75": 2.56, "S2–Hf77": 3.04, "S18–Hf70": 3.09, "O124–H200": 0.98, "O166–H199": 1.06}, "broken_bonds_angstrom": {"Mo1–S2": 4.13, "S2–Mo6": 4.27, "S2–Mo9": 4.01, "S30–Hf70": 3.68}}]}}, "charges_tried_and_not_held_with_the_passivant": {"r²SCAN": {"0": "an electron lay in the stack's own empty states, wholly or in part"}}, "run_times": ["r²SCAN relaxation in our DFT code, 43 runs (197 to 199 atoms): 98 to 1,259 s each on 16 vCPUs (AMD EPYC, Intel Xeon).", "search of the defect's forms with the learned potential PET-MAD, 6 runs (197 to 199 atoms): 145 to 496 s each on 16 vCPUs (AMD EPYC, Intel Xeon).", "r²SCAN single point with a search for lower states in our DFT code, 5 runs (197 to 199 atoms): 279 to 791 s each on 16 vCPUs (AMD EPYC).", "r²SCAN rough single points on the proposed forms in our DFT code, 16 runs (197 to 199 atoms): 27 to 358 s each on 16 vCPUs (AMD EPYC, AMD EPYC 9755, Intel Xeon, Intel Xeon 6975P-C, Intel Xeon Platinum 8259CL).", "relaxations with a learned potential, and not DFT, 12 runs (197 to 199 atoms): 6 to 17 s each on one shared H100.", "HSE06 relaxation in our DFT code, 10 runs (197 to 199 atoms): 401 to 5,177 s each on 16 vCPUs (AMD EPYC, AMD EPYC 9755, Intel Xeon).", "HSE06 single point with a search for lower states in our DFT code, 4 runs (197 to 199 atoms): 56 to 70 s each on one H200.", "HSE06 relaxation in our DFT code, 2 runs (197 atoms): 26 to 103 s each on one H200.", "HISS single point with a search for lower states in our DFT code, 2 runs (197 atoms): 81 to 287 s each on one H200.", "HISS single point with a search for lower states in our DFT code, 3 runs (198 to 199 atoms): 81 to 92 s each on one H100.", "TASK single point with a search for lower states in our DFT code, 3 runs (197 to 198 atoms): 451 to 1,059 s each on 16 vCPUs (AMD EPYC).", "r²SCAN relaxation in our DFT code, 22 runs (198 to 199 atoms): 14 to 45 s each on one H100.", "r²SCAN single point with a search for lower states in our DFT code, 3 runs (199 atoms): 25 to 34 s each on one H100.", "HSE06 relaxation in our DFT code, 2 runs (199 atoms): 22 to 32 s each on one H100.", "HSE06 single point with a search for lower states in our DFT code, 2 runs (199 atoms): 56 to 63 s each on one H100.", "TASK single point with a search for lower states in our DFT code, 2 runs (199 atoms): 25 to 26 s each on one H100.", "r²SCAN displacements of hydrogen in our DFT code (199 atoms): 1,316 s on 16 vCPUs (AMD EPYC 9755).", "HSE06 single point with a search for lower states in our DFT code (199 atoms): 1,641 s on 32 vCPUs (AMD EPYC)."]}